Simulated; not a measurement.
{"formula": "CuMn2Ti3(PO4)6", "space_group": "P1", "property": "surface energy and band edges", "of": {"face": "(1 -2 0)", "terminations": ["2 O (out of 5 O), with Ti2O2 at 0.36 Å beneath it as cut", "3 O (out of 5 O), with CuTiO at 0.33 Å beneath it as cut"]}, "method": {"name": "r²SCAN+U (U = 1.7 eV on Mn and 1.4 eV on Ti) on a slab", "program": "dft"}, "notes": ["The cut isn't flat, but goes round some atoms.", "The slab's two sides differ, so its energy and stress are their means, and any pair of numbers is in the order of the terminations.", "With a U, the d or f electrons at a face may have several states, and no other was sought.", "The slab is bare and stoichiometric. A learned potential (PET-OMat) chose its cut.", "The remaining notes are on the crystal's structure and ground state.", "r²SCAN binds monovalent Cu in oxides too weakly against divalent Cu and the metal, by about 0.1 eV for each Cu atom in our test against measurement. So it makes Cu₂O unstable against CuO and Cu, though the real one is stable.", "r²SCAN+U can choose the wrong magnetic order, or give one to a crystal that really has none."], "caution": "Some of these results are doubtful; see the notes after them.", "structure": {"cell": {"a": 8.507, "b": 8.524, "c": 8.535, "alpha": 90.73, "beta": 119.28, "gamma": 119.36}, "sites": [["Cu", "1a", 0, 0, 0], ["Mn", "1a", 0.2892, 0.8671, 0.1492], ["Mn", "1a", 0.2957, 0.3633, 0.6538], ["Ti", "1a", 0.003, 0.5063, 0.5082], ["Ti", "1a", 0.5832, 0.7177, 0.2967], ["Ti", "1a", 0.5917, 0.2149, 0.8017], ["P", "1a", 0.087, 0.9079, 0.6942], ["P", "1a", 0.0984, 0.4041, 0.9086], ["P", "1a", 0.5023, 0.8104, 0.6088], ["P", "1a", 0.5083, 0.3204, 0.4087], ["P", "1a", 0.7939, 0.6072, 0.11], ["P", "1a", 0.7998, 0.1077, 0.1955], ["O", "1a", 0.1067, 0.9102, 0.8817], ["O", "1a", 0.1097, 0.7505, 0.6425], ["O", "1a", 0.1289, 0.4382, 0.7436], ["O", "1a", 0.1307, 0.2519, 0.9613], ["O", "1a", 0.2675, 0.5994, 0.0722], ["O", "1a", 0.2699, 0.1013, 0.7144], ["O", "1a", 0.3004, 0.6166, 0.5671], ["O", "1a", 0.3535, 0.1336, 0.2492], ["O", "1a", 0.4716, 0.303, 0.57], ["O", "1a", 0.4788, 0.8101, 0.4164], ["O", "1a", 0.4923, 0.979, 0.6608], ["O", "1a", 0.4933, 0.4856, 0.3492], ["O", "1a", 0.6149, 0.9429, 0.2045], ["O", "1a", 0.6178, 0.445, 0.9156], ["O", "1a", 0.6708, 0.6705, 0.1476], ["O", "1a", 0.6796, 0.1706, 0.0342], ["O", "1a", 0.7, 0.8234, 0.7606], ["O", "1a", 0.7437, 0.3808, 0.4934], ["O", "1a", 0.8676, 0.8666, 0.5285], ["O", "1a", 0.87, 0.3545, 0.8478], ["O", "1a", 0.8817, 0.5271, 0.2668], ["O", "1a", 0.9288, 0.0567, 0.1628], ["O", "1a", 0.9607, 0.2686, 0.3912], ["O", "1a", 0.9847, 0.765, 0.1124]], "relaxed_in": "r²SCAN+U (U = 1.7 eV on Mn and 1.4 eV on Ti)", "starting_structure": "a calculated one from the Materials Project", "slab": {"atoms": 180, "thickness_A": 21.3, "surface_cell": {"a": 8.54, "b": 12.2, "gamma": 90.5}}}, "values": {"mean_surface_energy_J_per_m2": null, "ionisation_energy_eV": null, "electron_affinity_eV": null}, "ground_state": {"method": "r²SCAN+U", "program": "dft", "energy_above_hull_meV_per_atom": 28, "magnetic_order": "ferrimagnetic", "kind_of_order_is_decided_in_this_method": false}, "notes_on_the_results": {"notes": ["As cut, the slab has an electric field inside, from a polar cut or from charge that passes between its sides, and it wasn't relaxed. Another termination of this face needn't have one. Such a field tilts a slab's levels, and makes its energy depend on its thickness. So its figures are unreliable, and none is given as a value.", "The cut breaks 5.8 Ti–O (2.00 to 2.08 Å), 3.8 Mn–O (2.11 to 2.28 Å) and 1.9 Cu–O (2.00 to 2.21 Å) bonds per nm², for the two new faces together.", "The remaining notes are on the crystal's structure and ground state.", "The crystal's relaxation began in space group R3 with 36 atoms in the primitive cell, and didn't keep that symmetry.", "The magnetic order is undecided, since the lowest states are too close to rank with confidence.", "The crystal has moments on Cu, which has no U, and in our tests on such compounds the gap in r²SCAN+U was typically a third of HSE06's."], "on_the_method": {"known_error": "None applies, since it gives no value."}}, "run_times": {"this_property": ["The learned potential PET-OMat, first guess at the structure, which DFT may not use (36 atoms): 19 s on 4 vCPUs (AMD EPYC).", "The learned potential PET-OMat, screening and relaxations of candidate slabs, 9 runs: from 10 s (at most 96 atoms) to 20 min (at most 200 atoms, 9 faces) on 16 vCPUs (AMD EPYC), summing to 57 min.", "r²SCAN+U single point, 21 runs (spin-polarised): from 28 s (36 atoms, 36 k-points) to 19 min (108 atoms, 49 k-points, cell with vacuum) on 16 vCPUs, summing to 2.5 h.", "r²SCAN+U single point, 3 runs (spin-polarised, cell with vacuum): from 27 min (180 atoms, 35 k-points) to 40 min (216 atoms, 20 k-points) on 32 vCPUs, summing to 1.7 h.", "r²SCAN+U single point with band energies (36 atoms, 3×3×3 k-mesh, bands at 1 k-point, spin-polarised): 16 s on 16 vCPUs (AMD EPYC).", "HSE06 single point with band energies (36 atoms, 3×3×3 k-mesh, bands at 4 k-points, spin-polarised): 2.2 min on 32 vCPUs (Intel Xeon).", "Together these used 111 vCPU-hours.", "These runs were for 6 cuts of its faces together."]}}